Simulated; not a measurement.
{"formula": "La2NiGeO6", "space_group": "P2_1/c", "property": "band gap", "method": {"name": "HSE06, without phonons or spin–orbit coupling", "program": "dft", "known_error": "In our tests on 44 magnetic insulators of 3d metals, HSE06 missed the measured gap, mostly an edge of absorption, by 0.7 eV on average, and was usually too wide."}, "notes": ["Whether the gap is direct is judged in the zone of the magnetic cell, which is twice as large as the crystal's primitive cell and folds its bands.", "Excitations within a partly filled d shell can absorb light far below this gap.", "The remaining notes are on the crystal's structure and ground state.", "r²SCAN+U can choose the wrong magnetic order, or give one to a crystal that really has none."], "values": {"band_gap_eV": 4.76, "gap_type": "direct", "least_direct_gap_eV": 4.76, "sizes_of_the_largest_moments_within_atomic_spheres_μB": {"Ni": 1.71}}, "structure": {"cell": {"a": 5.525, "b": 5.492, "c": 9.522, "beta": 125.26}, "sites": [["La", "4e", 0.2553, 0.023, 0.75], ["Ni", "2a", 0, 0, 0], ["Ge", "2d", 0.5, 0, 0.5], ["O", "4e", 0.1907, 0.0092, 0.2611], ["O", "4e", 0.2741, 0.7149, 0.0375], ["O", "4e", 0.3256, 0.2335, 0.0381]], "relaxed_in": "r²SCAN+U (U = 2.4 eV on Ni)", "starting_structure": "a calculated one from the Alexandria database"}, "ground_state": {"method": "r²SCAN+U", "program": "dft", "energy_above_hull_meV_per_atom": 0, "band_gap_eV": 3.63, "magnetic_order": "antiferromagnetic"}, "run_times": {"this_property": ["HSE06 single point with band energies (40 atoms, 18 k-points, bands at 6 k-points, spin-polarised): 65 s on 32 vCPUs (AMD EPYC)."]}}